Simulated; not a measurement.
{"formula": "C10H10BrNS", "space_group": "P-1", "property": "orbital make-up of the electronic states", "method": {"name": "r²SCAN+rVV10, with Löwdin's projections of the states", "program": "our DFT code", "known_error": "In our tests on 61 crystals, our DFT code and VASP agreed within 0.05 eV on a centre and 1 point on a share nine times in ten, but another choice of orbitals often changes a share by 10 to 60% of itself, and typically moves a centre by 0.1 eV, or by 0.3 for an early metal's d and 0.7 for a metal's p."}, "notes": ["Our DFT code projects the states on free atoms' orbitals, made orthogonal by Löwdin's method, and our own script averages over energy, so counts and shares are approximate.", "A shell's centre is the mean energy of the middle 80% of its filled states, over all its element's atoms, and its marks are the means around their 10% and 90% points. Its count includes its share of the bonds, so a formally empty shell has one too.", "Energies are from the valence-band top, and states are counted down to −12 eV. A shell may have gaps between its marks, so its centre is a mean and needn't be a level. Weight in a distant band can pull a mark far out, and the centre too.", "The shares of the highest filled and the lowest empty state are means over any states that are degenerate with them. Those within 0.3 eV can differ, since a flatter band nearby can outweigh that state.", "The rest of the states lies in shells that aren't named, such as most elements' outer s, or in no orbital, as between the atoms.", "These states are calculated without spin–orbit coupling, which would split Br 4p.", "The remaining notes are on the crystal's structure and ground state.", "In a crystal of molecules, the gap in r²SCAN+rVV10 was typically 35 to 45% narrower than by G₀W₀ in our tests."], "caution": "Some of these results are doubtful; see the notes after them.", "structure": {"cell": {"a": 7.431, "b": 8.076, "c": 8.91, "alpha": 100.92, "beta": 91.31, "gamma": 109.81}, "sites": [["C", "2i", 0.0109, 0.1958, 0.391], ["C", "2i", 0.0632, 0.2667, 0.546], ["C", "2i", 0.0895, 0.295, 0.2803], ["C", "2i", 0.1981, 0.4402, 0.587], ["C", "2i", 0.2103, 0.1617, 0.9055], ["C", "2i", 0.2109, 0.461, 0.8715], ["C", "2i", 0.2225, 0.4682, 0.3215], ["C", "2i", 0.2773, 0.5408, 0.4774], ["C", "2i", 0.3048, 0.3268, 0.8854], ["C", "2i", 0.3914, 0.7013, 0.7407], ["H", "2i", -0.0034, 0.1932, 0.632], ["H", "2i", 0.0437, 0.2358, 0.1599], ["H", "2i", 0.0541, 0.3979, 0.8595], ["H", "2i", 0.055, 0.114, 0.9078], ["H", "2i", 0.0953, 0.938, 0.6453], ["H", "2i", 0.2535, 0.576, 0.9693], ["H", "2i", 0.2865, 0.0717, 0.92], ["H", "2i", 0.2778, 0.549, 0.2374], ["H", "2i", 0.4594, 0.3705, 0.8793], ["H", "2i", 0.4572, 0.7958, 0.8472], ["N", "2i", 0.2674, 0.5379, 0.7351], ["S", "2i", 0.4346, 0.7541, 0.5669], ["Br", "2i", 0.3059, 0.87, 0.1707]], "relaxed_in": "r²SCAN+rVV10", "starting_structure": "a measured one from the Crystallography Open Database"}, "values": {"filled_shells": {"C 2p": {"electrons_per_atom": 2.8, "centre_eV": -5.09, "lower_mark_eV": -9.5, "upper_mark_eV": -1.3}, "H 1s": {"electrons_per_atom": 0.7, "centre_eV": -5.93, "lower_mark_eV": -9.7, "upper_mark_eV": -3.4}, "N 2p": {"electrons_per_atom": 2.9, "centre_eV": -6.71, "lower_mark_eV": -11.0, "upper_mark_eV": -2.4}, "S 3p": {"electrons_per_atom": 3.6, "centre_eV": -4.24, "lower_mark_eV": -8.1, "upper_mark_eV": -1.6}, "Br 4p": {"electrons_per_atom": 5.7, "centre_eV": -0.16, "lower_mark_eV": -0.5, "upper_mark_eV": 0.0}}, "shares_within_0.3_eV_of_the_valence_band_top_percent": {"Br 4p": 90, "C 2p": 6, "S 3p": 1, "H 1s": 1, "the rest": 2}, "shares_within_0.3_eV_of_the_conduction_band_bottom_percent": {"C 2p": 65, "S 3p": 15, "N 2p": 14, "H 1s": 1, "the rest": 5}, "shares_of_the_highest_filled_state_percent": {"Br 4p": 90, "C 2p": 6, "S 3p": 2, "H 1s": 1, "the rest": 1}, "shares_of_the_lowest_empty_state_percent": {"C 2p": 64, "S 3p": 16, "N 2p": 13, "Br 4p": 1, "H 1s": 1, "the rest": 5}}, "ground_state": {"method": "r²SCAN+rVV10", "program": "our DFT code", "energy_above_hull_meV_per_atom": 219, "magnetic_order": "none"}, "notes_on_the_results": {"notes": ["What a shell has below the lowest energy that is counted, as in the 2s bands of N, O and F, is left out, so its count can be short. That limit may run through a band here, so the marks and centres of N 2p may depend on it."]}, "run_times": {"this_property": ["Our DFT code, r²SCAN+rVV10 single point with density of states (46 atoms, 48 k-points, 448-point k-mesh for the density of states): 92 s on 16 vCPUs (AMD EPYC)."]}}